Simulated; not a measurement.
{"material": "amorphous Ge₂₄Se₅₆S₂₀", "family": "selector and phase-change alloys", "design": {"base": "Se", "second": "Ge", "second_percent": 24, "third": "S", "third_percent": 20, "fourth": null, "fourth_percent": 0}, "nominal_atomic_percent": {"Ge": 24.0, "S": 20.0, "Se": 56.0}, "method": "One cell of this glass, which learned potentials quenched from the melt and DFT then relaxed. One cell's values scatter about the glass's. The melts were cooled under a load, which was chosen to bring six trial glasses near their measured densities. So fast a quench leaves more disorder than a real glass has, and the composition may really crystallise or unmix. VASP then calculated the cells in r²SCAN+rVV10 at one k-point, without spin. A cell counts as relaxed if no force is over 0.15 eV/Å. A learned potential proposes how the ions follow a strain or a field, and directions in which it slides are pinned. That can leave one cell's modulus a fifth too high. The moduli are Voigt's averages, an upper bound. Neighbours are counted within 0.4 Å of the sum of their covalent radii but not across four-membered rings, and their means are over the atoms. The mean bond length averages each kind of bond's median. The formation energy is from the elements' crystals and molecules, whose runs had their own cutoff and k-meshes, with no correction. The electrons' responses are plain r²SCAN's. The spectrum is of independent electrons on a finer mesh, with the empty bands raised by HSE06's shift. Tauc's line is fitted where α is 100,000 to 400,000 per cm. The index is at 1550 nm, from that spectrum alone. The index leaves out the defects' absorption, below the Tauc gap or under 0.25 eV in r²SCAN. A nearly gapless cell's index can be a fifth from the others'.", "check_against_measurements": {"summary": "Against measurements on chalcogenide films and glasses, this method's mean error, and its root-mean-square error in a change, were: density 3% low and 4% (32 cases, and 1 with no value); Young's modulus 14% low and 20% (32 cases); index 7% high and 11% (18 cases); dielectric constant κ 4% high and 24% (8 cases, and 2 with no value); Tauc gap 22% low and 29% (27 cases). Over amorphous materials of all sorts, they were 1% high and 2% for 50 bond lengths, and 1% high and 13% for 53 coordination numbers. Between like materials the Tauc gap did no better than predicting no change. There were too few cases to judge dielectric constant κ. No formation energy or thermal conductivity was compared.", "properties": {"density": {"bar": "met", "least_change_taken_as_resolved": "10%"}, "Young's modulus": {"bar": "missed, with an error in a change of 20%, against a bar of 13% and 44% for predicting no change", "least_change_taken_as_resolved": "22%"}, "refractive index": {"bar": "missed, with an error in a change of 11%, against a bar of 3.5% and 22% for predicting no change", "least_change_taken_as_resolved": "13%"}, "mean bond length": {"bar": "missed, with an error in a change of 2.7% among films, against a bar of 2% and 22% for predicting no change", "least_change_taken_as_resolved": "4%"}, "mean coordination number": {"bar": "missed, with an error in a change of 13% (15% among films), against a bar of 10% and 69% for predicting no change", "least_change_taken_as_resolved": "17%"}}, "failed": {"Tauc gap, between like materials": "an error in a change of 29%, against a bar of 9% and 24% for predicting no change"}}, "atoms_in_the_cell": {"Ge": 24, "S": 20, "Se": 56}, "density_g_per_cm3": 3.813, "youngs_modulus_gpa": 15.37, "mean_coordination": 2.48, "mean_bond_length_angstrom": 2.33, "formation_energy_ev_per_atom": -0.157, "static_dielectric_constant": 6.877, "refractive_index": 2.34, "tauc_gap_ev": 1.911, "bulk_modulus_gpa": 11.042, "shear_modulus_gpa": 6.061, "electronic_dielectric_constant": 5.501, "hse06_gap_between_levels_at_gamma_ev": 2.132, "failures": [], "structure_from_the_learned_potential": {"cubic_cell_side_angstrom": 14.37, "positions_angstrom": {"Ge": [[8.535, 1.566, 10.866], [5.911, 2.024, 3.71], [12.341, 8.649, 6.561], [2.982, 0.354, 8.275], [4.622, 11.579, 7.812], [2.798, 0.731, 12.217], [12.012, 10.102, 0.12], [11.322, 5.249, 6.737], [11.745, 0.924, 2.352], [9.101, 3.793, 12.603], [2.057, 11.713, 6.42], [1.062, 8.762, 4.855], [6.716, 6.938, 3.916], [11.352, 9.301, 11.092], [11.26, 6.597, 13.033], [0.913, 9.756, 1.394], [10.216, 7.268, 4.108], [2.209, 7.077, 14.161], [6.939, 4.691, 10.032], [4.65, 1.953, 0.521], [3.906, 8.899, 2.912], [9.043, 0.306, 4.621], [1.953, 3.763, 13.629], [9.71, 12.684, 1.621]], "S": [[8.121, 11.256, 12.544], [1.342, 9.06, 13.704], [4.88, 1.426, 12.734], [6.622, 10.739, 8.353], [3.23, 8.367, 4.996], [7.697, 5.797, 2.254], [12.994, 14.045, 3.742], [4.656, 13.462, 9.034], [0.454, 10.93, 5.097], [8.233, 1.782, 13.084], [13.599, 11.223, 1.27], [5.615, 7.866, 9.833], [12.562, 5.966, 11.326], [4.074, 1.907, 7.053], [6.818, 0.185, 4.63], [6.559, 2.437, 1.6], [11.061, 7.25, 7.716], [3.607, 3.878, 0.749], [11.923, 11.006, 12.46], [11.183, 14.023, 0.603]], "Se": [[6.552, 8.617, 7.891], [12.426, 7.768, 0.383], [1.149, 13.803, 7.048], [9.573, 0.533, 6.925], [1.696, 4.254, 5.478], [3.63, 1.308, 3.765], [12.444, 13.437, 10.265], [0.11, 12.261, 10.22], [0.507, 14.305, 2.616], [6.715, 2.386, 9.543], [13.208, 4.142, 7.709], [6.203, 9.204, 3.339], [9.829, 12.547, 3.99], [0.624, 12.327, 12.529], [5.009, 5.515, 4.788], [8.758, 13.677, 10.147], [7.237, 5.247, 12.322], [6.963, 12.795, 11.346], [0.078, 7.553, 6.592], [0.294, 7.936, 2.785], [12.589, 1.026, 8.972], [12.298, 10.7, 7.806], [11.607, 5.358, 4.389], [9.622, 7.981, 12.039], [10.498, 4.705, 14.258], [3.719, 0.126, 1.736], [0.531, 5.419, 0.178], [6.532, 10.263, 13.541], [2.886, 3.732, 7.407], [2.531, 4.521, 11.454], [6.485, 3.737, 5.254], [10.366, 3.057, 10.737], [4.978, 5.866, 9.232], [9.264, 7.306, 1.929], [4.04, 7.163, 1.318], [9.912, 10.373, 1.17], [13.049, 2.744, 1.535], [8.367, 7.256, 5.577], [2.845, 10.896, 2.185], [13.348, 7.972, 10.836], [14.052, 3.062, 5.802], [6.174, 11.825, 1.093], [2.659, 10.322, 8.264], [4.224, 12.078, 5.53], [2.911, 12.778, 12.585], [10.413, 10.276, 9.126], [11.973, 0.419, 6.813], [9.918, 2.071, 3.33], [0.982, 1.627, 13.477], [3.457, 6.552, 12.219], [1.97, 1.48, 10.111], [7.657, 13.484, 0.669], [8.703, 5.816, 8.918], [11.46, 9.252, 4.439], [0.636, 2.274, 2.8], [9.327, 4.118, 7.377]]}}, "structure_relaxed_by_dft": {"cubic_cell_side_angstrom": 14.365, "positions_angstrom": {"Ge": [[8.546, 1.55, 10.749], [5.934, 2.01, 3.687], [12.34, 8.63, 6.576], [2.939, 0.346, 8.286], [4.611, 11.566, 7.816], [2.798, 0.737, 12.221], [11.986, 10.079, 0.148], [11.335, 5.263, 6.783], [11.769, 0.916, 2.366], [9.079, 3.758, 12.545], [2.023, 11.7, 6.411], [1.044, 8.751, 4.865], [6.694, 6.899, 3.842], [11.32, 9.317, 11.098], [11.231, 6.583, 13.01], [0.886, 9.757, 1.408], [10.207, 7.203, 4.122], [2.182, 7.072, 14.152], [6.881, 4.658, 9.989], [4.664, 1.943, 0.51], [3.886, 8.905, 2.919], [9.042, 0.307, 4.627], [1.992, 3.762, 13.642], [9.726, 12.678, 1.647]], "S": [[8.191, 11.314, 12.572], [1.312, 9.067, 13.702], [4.895, 1.444, 12.706], [6.632, 10.772, 8.392], [3.222, 8.364, 5.008], [7.701, 5.788, 2.173], [13.059, 14.083, 3.773], [4.612, 13.453, 9.059], [0.399, 10.913, 5.097], [8.255, 1.703, 12.978], [13.557, 11.213, 1.322], [5.818, 7.836, 9.898], [12.546, 6.003, 11.28], [4.043, 1.894, 7.048], [6.817, 0.189, 4.66], [6.597, 2.428, 1.583], [11.06, 7.264, 7.777], [3.626, 3.87, 0.79], [11.912, 11.004, 12.486], [11.229, 13.99, 0.614]], "Se": [[6.749, 8.64, 7.981], [12.432, 7.747, 0.351], [1.097, 13.78, 7.053], [9.571, 0.553, 6.928], [1.698, 4.297, 5.538], [3.646, 1.32, 3.76], [12.417, 13.408, 10.208], [0.073, 12.211, 10.222], [0.564, 14.339, 2.621], [6.682, 2.362, 9.463], [13.188, 4.133, 7.784], [6.197, 9.185, 3.339], [9.878, 12.557, 4.02], [0.578, 12.36, 12.53], [4.978, 5.472, 4.7], [8.625, 13.666, 9.946], [7.177, 5.176, 12.296], [6.99, 12.834, 11.376], [0.071, 7.501, 6.582], [0.301, 7.912, 2.785], [12.559, 1.05, 8.956], [12.355, 10.68, 7.828], [11.655, 5.332, 4.436], [9.587, 7.995, 12.045], [10.463, 4.676, 14.22], [3.739, 0.121, 1.73], [0.527, 5.404, 0.183], [6.589, 10.304, 13.516], [2.906, 3.739, 7.447], [2.581, 4.525, 11.475], [6.475, 3.736, 5.227], [10.35, 3.112, 10.652], [4.967, 5.936, 9.238], [9.289, 7.285, 1.918], [4.056, 7.246, 1.25], [9.901, 10.349, 1.23], [13.048, 2.734, 1.499], [8.324, 7.181, 5.548], [2.805, 10.914, 2.227], [13.328, 8.018, 10.865], [14.039, 3.095, 5.852], [6.178, 11.841, 1.114], [2.645, 10.291, 8.243], [4.196, 12.077, 5.525], [2.877, 12.781, 12.612], [10.435, 10.338, 9.114], [11.97, 0.444, 6.787], [9.924, 2.063, 3.326], [0.979, 1.646, 13.47], [3.483, 6.57, 12.234], [1.896, 1.447, 10.127], [7.674, 13.503, 0.735], [8.61, 5.813, 8.845], [11.418, 9.22, 4.465], [0.66, 2.307, 2.76], [9.338, 4.089, 7.386]]}}, "run_times": ["melt and quench on a learned NEP in LAMMPS, and an anneal on PET-MAD-S 1.6, 6 runs (100 atoms): 735 to 1,158 s each on 4 vCPUs (AMD EPYC, Intel Xeon).", "r²SCAN+rVV10 relaxation in VASP, 6 runs (100 atoms): 412 to 1,445 s each on 16 vCPUs (AMD EPYC).", "r²SCAN response to a field in VASP, 4 runs (100 atoms): 1,156 to 3,395 s each on 16 vCPUs (AMD EPYC, Intel Xeon).", "r²SCAN+rVV10 force constants in VASP, 4 runs (100 atoms): 768 to 1,332 s each on 16 vCPUs (AMD EPYC).", "r²SCAN+rVV10 elastic constants in VASP, 6 runs (100 atoms): 1,032 to 1,467 s each on 16 vCPUs (AMD EPYC, Intel Xeon).", "HSE06 levels in VASP, 4 runs (100 atoms): 201 to 232 s each on 16 vCPUs (AMD EPYC).", "r²SCAN optical spectrum in VASP, 4 runs (100 atoms): 558 to 859 s each on 16 vCPUs (AMD EPYC, Intel Xeon)."]}